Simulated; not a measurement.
{"formula": "Ba5Sr4", "space_group": "I4/mmm", "property": "magnetic ground state among collinear orders", "method": {"name": "r²SCAN", "program": "dft", "known_error": "On metals with no moment on V to Ni or in an f shell in our tests, it told rightly whether a magnet has a net moment or is an antiferromagnet in 4 of 7, gave moments to 7 of 18 that have no magnetic order, and made weak magnets' moments several times too large. Its competing phases and elements may have used any of our builds. Put on one zero, their energies agreed within 0.13 meV per atom in nine of ten, but about one magnetic run in fifty ended in another state."}, "notes": ["The moments are spins alone, and a site's is that within a sphere whose radius is about 0.4 of its atom's shortest bond.", "A label such as Ba1 counts that element's sites, in the structure's order."], "caution": "Some of these results are doubtful; see the notes after them.", "values": {"magnetic_order": "ferromagnetic", "kind_of_order_is_decided_in_this_method": false, "net_moment_μB_per_formula_unit": 0.71, "magnetisation_T": 0.015, "site_moments_μB": {"Ba1": 0.45}, "spin_polarisation_at_fermi_level_percent": -1, "list_of_orders": [{"order": "parallel spins (0.1 μB on Ba)", "energy_meV_per_magnetic_atom": 0}, {"order": "no moments", "energy_meV_per_magnetic_atom": 128}]}, "structure": {"cell": {"a": 12.873, "c": 6.781}, "sites": [["Ba", "2a", 0, 0, 0], ["Ba", "8i", 0.3303, 0, 0], ["Sr", "8h", 0.3357, 0.3357, 0]], "relaxed_in": "r²SCAN", "starting_structure": "a calculated one from the Alexandria database"}, "ground_state": {"method": "r²SCAN", "program": "dft", "energy_above_hull_meV_per_atom": 25}, "notes_on_the_results": {"notes": ["By their coarse meshes of k-points, the list's energies can be several meV off.", "The polarisation is averaged over about 0.1 eV, and is negative since it favours the minority spin.", "Another structure of this formula, one from Alexandria in space group I4/mmm too but with its atoms arranged differently, lies 22 meV per atom below the crystal.", "The magnetic order is undecided, since a rougher run with opposed spins, which are slight within the atomic spheres, ended near or below parallel spins and wasn't followed up. The values are for the lowest of the other states. DFT often gives a metal weak moments that the real one lacks, so this one's may not be real.", "This is the lowest state, but for one that is told of below, found from six collinear starts. The list's distances and energies, per magnetic atom, are from rougher runs with fewer k-points, on the structure relaxed from parallel spins. With the two compared states relaxed and with the full k-points, the best other state lies 108 meV per magnetic atom higher. One rougher run, whose opposed spins are slight within the atomic spheres, ended 73 meV per magnetic atom below parallel spins, and isn't counted among the other states. So parallel spins may lead by less or not at all. The atoms that count as magnetic here are 1/5 of the Ba."]}}